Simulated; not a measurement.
{"formula": "BaSr2Ga2", "space_group": "Cmc2_1", "property": "one free layer's structure and bands, and the energy to peel it off the crystal", "method": {"name": "r²SCAN+rVV10", "program": "dft", "known_error": "In our tests its exfoliation energies lay within the wide scatter of measurements for three crystals and 35% under the one measurement for a fourth, and of gapless layers only graphene has been compared, whose work function it put 0.3 eV too low."}, "notes": ["The layer's values leave out spin–orbit coupling.", "The layer was relaxed with about 14 Å of vacuum between its images, keeping its symmetry, and wasn't tested for distortions or unstable vibrations. Its cell is converged to about 0.3% by its stress, with any steps made between relaxations in fixed cells.", "The space group and the ground state are the bulk crystal's, as are the sizes of the errors in the later notes, though their warnings about the method hold for the layer too."], "caution": "Some of these results are doubtful; see the notes after them.", "values": {"exfoliation_energy_meV_per_Å2": 52.2, "exfoliation_energy_meV_per_atom": 156, "layer_band_gap_eV": 0.0, "layer_states_at_fermi_level_per_eV_per_atom": 0.92, "layer_work_function_eV": 3.0, "layer_magnetic_order": "none", "layer_thickness_between_outermost_nuclei_Å": 9.71, "layer_strain_when_freed_percent": {"least": -1.0, "greatest": 0.7}, "layer_spacing_in_the_crystal_Å": 12.68, "shortest_contact_between_layers_Å": 4.52}, "structure": {"free_layer": {"layer_group_in_its_standard_setting": "pm2_1n", "cell": {"a": 4.452, "b": 6.71, "gamma": 90.0}, "columns": ["element", "x", "y", "height_Å"], "atoms": [["Ba", 0.5, 0.617, -3.579], ["Ba", 0.0, 0.117, 3.579], ["Sr", 0.0, 0.1165, -4.855], ["Sr", 0.0, 0.8852, -0.49], ["Sr", 0.5, 0.3852, 0.49], ["Sr", 0.5, 0.6165, 4.855], ["Ga", 0.5, 0.1272, -2.475], ["Ga", 0.0, 0.3386, -1.991], ["Ga", 0.5, 0.8386, 1.991], ["Ga", 0.0, 0.6272, 2.475]], "relaxed_in": "r²SCAN+rVV10"}, "bulk_crystal": {"cell": {"a": 4.421, "b": 25.361, "c": 6.777}, "sites": [["Ba", "4a", 0, 0.1053, 0], ["Sr", "4a", 0, 0.27, 0.2256], ["Sr", "4a", 0, 0.4411, 0.9994], ["Ga", "4a", 0, 0.1546, 0.4796], ["Ga", "4a", 0, 0.3272, 0.7749]], "relaxed_in": "r²SCAN+rVV10", "starting_structure": "a calculated one from the Alexandria database"}}, "ground_state": {"method": "r²SCAN+rVV10", "program": "dft", "energy_above_hull_meV_per_atom": 50, "magnetic_order": "none", "kind_of_order_is_decided_in_this_method": false}, "notes_on_the_results": {"notes": ["Those differ slightly, which adds to the error of any difference between the runs, and can by itself fail a check.", "The shortest contact between the crystal's layers is Sr–Sr, which may be partly a chemical bond, unlike those in the van der Waals crystals of our tests.", "The remaining notes are on the crystal's structure and ground state.", "A rougher run with a net moment of 1 μB held in the primitive cell lay 5.5 meV per atom lower, so a state with moments probably lies lower."]}, "run_times": {"this_property": ["r²SCAN+rVV10 single point, 6 runs (10 atoms, 624 k-points): 34 to 75 s each on 16 vCPUs (AMD EPYC), summing to 4.2 min.", "r²SCAN+rVV10 single point, 2 runs (10 atoms, cell with vacuum): 29 s (104 k-points) and 29 s (117 k-points) on 16 vCPUs (AMD EPYC).", "r²SCAN+rVV10 relaxation in a fixed cell, 4 runs (10 atoms, 104 k-points, cell with vacuum): from 84 s (3 steps) to 1.9 min (4 steps) on 16 vCPUs (AMD EPYC), summing to 6.3 min.", "r²SCAN+rVV10 single point with band energies (10 atoms, 117 k-points, bands at 82 k-points, cell with vacuum): 61 s on 16 vCPUs (AMD EPYC).", "Together these used 3.4 vCPU-hours."]}}